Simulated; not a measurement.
{"material": "amorphous La₅₀Hf₂₈Nb₂₂ oxide", "family": "optical oxide films and glasses", "design": {"base": "La", "second": "Nb", "second_percent": 22, "third": "Hf", "third_percent": 28, "fourth": null, "fourth_percent": 0}, "nominal_atomic_percent": {"Hf": 9.79, "La": 17.48, "Nb": 7.69, "O": 65.03}, "method": "The learned potential PET-MAD-S 1.6 cooled 6 melts of about 102 atoms (starting temperature 4000 to 4500 K) at 88 to 300 K/ps, with its pressure corrected to DFT's, to 45% of their starting temperature, and then to 300 K in a few ps. r²SCAN+rVV10 then relaxed each glass's atoms and volume at 0 K. Springs kept the hot anions from pairing. So fast a quench leaves more disorder than a real glass has, and the composition may really crystallise or unmix. VASP then calculated the cells in r²SCAN+rVV10 at one k-point, without spin. A learned potential proposes how the ions follow a strain or a field, and directions in which it slides are pinned. That can leave one cell's modulus a fifth too high. The moduli are Voigt's averages, an upper bound. Neighbours are counted within 1.32 times the cation's usual distance to its three nearest anions, and their means are over the cations. The mean bond length averages each kind of bond's median. The formation energy is from the elements' crystals and molecules, with no correction. The electrons' responses are plain r²SCAN's. The spectrum is of independent electrons on a finer mesh, with the empty bands raised by HSE06's shift. Tauc's line is fitted where α is 30,000 to 200,000 per cm, and no gap is given where it ends well below the cells' lowest transitions. The index is at 633 nm, from ε∞ in a finite field, with that spectrum's dispersion.", "check_against_measurements": {"summary": "Against measurements on dense films and bulk glasses of oxides and oxynitrides, this method's mean error, and its root-mean-square error in a change, were: density 1% low and 5% (45 cases); Young's modulus 18% low and 21% (29 cases); index 1% high and 3% (34 cases); dielectric constant κ 3% low and 37% (76 cases); Tauc gap 13% low and 23% (31 cases, and 1 with no value). Over amorphous materials of all sorts, they were 1% high and 2% for 50 bond lengths, and 1% high and 13% for 53 coordination numbers. No formation energy or thermal conductivity was compared.", "properties": {"density": {"bar": "met", "least_change_taken_as_resolved": "12%"}, "Young's modulus": {"bar": "missed, with an error in a change of 21% (23% among films), against a bar of 11% and 64% for predicting no change", "least_change_taken_as_resolved": "26%"}, "refractive index": {"bar": "missed, with an error in a change of 4.1% among films, against a bar of 3.5% and 19% for predicting no change", "least_change_taken_as_resolved": "7%"}, "dielectric constant κ": {"bar": "missed, with an error in a change of 37% (45% among films), against a bar of 15% and 90% for predicting no change", "least_change_taken_as_resolved": "57%"}, "Tauc gap": {"bar": "missed, with an error in a change of 23%, against a bar of 9% and 39% for predicting no change", "least_change_taken_as_resolved": "26%"}, "mean bond length": {"bar": "missed, with an error in a change of 2.7% among films, against a bar of 2% and 22% for predicting no change", "least_change_taken_as_resolved": "4%"}, "mean coordination number": {"bar": "missed, with an error in a change of 13% (15% among films), against a bar of 10% and 69% for predicting no change", "least_change_taken_as_resolved": "17%"}}}, "known_limit": "In the comparison with measurements, five of nine films with much La or Zr had a calculated κ of 1.6 to 1.8 times the measured one, though two of LaLuO₃ had a third too little. So a rise in κ that comes from adding either may not be real.", "density_g_per_cm3": {"mean": 6.675, "standard_error": 0.057, "cells": 6}, "youngs_modulus_gpa": {"mean": 90.236, "standard_error": 3.595, "cells": 6}, "refractive_index": {"mean": 2.078, "standard_error": 0.011, "cells": 4}, "static_dielectric_constant": {"mean": 21.929, "standard_error": 0.833, "cells": 4}, "tauc_gap_ev": {"mean": 4.787, "standard_error": 0.075, "cells": 4}, "mean_coordination": {"mean": 6.463, "standard_error": 0.052, "cells": 6}, "mean_bond_length_angstrom": {"mean": 2.287, "standard_error": 0.004, "cells": 6}, "formation_energy_ev_per_atom": {"mean": -3.578, "standard_error": 0.006, "cells": 6}, "neighbours": {"Hf": {"O": {"number": 5.85, "median_distance_angstrom": 2.086}}, "La": {"O": {"number": 7.215, "median_distance_angstrom": 2.49}}, "Nb": {"O": {"number": 5.532, "median_distance_angstrom": 1.957}}, "O": {"Hf": {"number": 0.882, "median_distance_angstrom": 2.086}, "La": {"number": 1.94, "median_distance_angstrom": 2.49}, "Nb": {"number": 0.653, "median_distance_angstrom": 1.957}}}, "spectrum": {"note": "Near and below the gap it includes the defect states that so fast a quench leaves.", "photon_energy_ev": [3.8, 4.3, 4.8, 5.3, 5.8, 6.3, 6.8, 7.3, 7.8], "epsilon_2": [0.0, 0.0, 0.032, 0.46, 1.583, 2.716, 3.68, 4.463, 4.69]}, "notes_on_the_results": {"remarks": ["1 of the 6 melts showed Bragg peaks at first, and ended amorphous only when cooled again, faster.", "HSE06's highest filled and lowest empty levels at Γ, which may be a defect's, lie 4.74, 4.94, 4.61, 4.53 eV apart in the cells. It puts the six levels on each side of the gap 1.11 eV further apart, on average, than r²SCAN does.", "Tauc's line is fitted to the cells' mean r²SCAN spectrum of independent electrons, raised by that much, where α is 30,000 to 200,000 cm⁻¹. α first reaches 10,000 cm⁻¹ at 5.00 eV and 100,000 cm⁻¹ at 5.55 eV.", "The cells' own indices are 2.063, 2.077, 2.063, 2.109, and those cells' mean density is 6.647 g/cm³."]}, "run_times": ["melt and quench on the learned potential PET-MAD-S 1.6 (with VASP's single points, to correct its pressure), 6 runs (97 to 103 atoms): 5,830 to 15,324 s each on 4 vCPUs (AMD EPYC).", "r²SCAN+rVV10 relaxation in VASP, 6 runs (97 to 103 atoms): 399 to 1,949 s each on 16 vCPUs (AMD EPYC, Intel Xeon).", "r²SCAN response to a field in VASP, 4 runs (103 atoms): 2,314 to 6,609 s each on 16 vCPUs (AMD EPYC, Intel Xeon).", "r²SCAN response to a field in VASP (again, by damped steps, as the Born charges had missed their sum rule) (103 atoms): 7,105 s on 16 vCPUs (AMD EPYC).", "r²SCAN+rVV10 force constants in VASP, 4 runs (103 atoms): 791 to 1,951 s each on 16 vCPUs (AMD EPYC, Intel Xeon).", "r²SCAN+rVV10 elastic constants in VASP, 6 runs (97 to 103 atoms): 1,760 to 3,124 s each on 16 vCPUs (AMD EPYC).", "HSE06 levels in VASP, 4 runs (103 atoms): 394 to 792 s each on 16 vCPUs (AMD EPYC, Intel Xeon).", "r²SCAN optical spectrum in VASP, 4 runs (103 atoms): 900 to 2,115 s each on 16 vCPUs (AMD EPYC, Intel Xeon)."]}